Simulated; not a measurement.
{"formula": "Ca3In2(SeO3)6", "space_group": "R-3c", "property": "refractive index and optical absorption", "method": {"name": "r²SCAN by independent particles, moved to HSE06's gap, without excitons, local fields, phonons or spin–orbit coupling", "program": "dft", "known_error": "In our tests on 54 crystals with direct gaps over 1.2 eV, it missed the refractive index measured below the gap by 3% on average, while Abbe numbers were about a quarter too high, and absorption near the edge was often only half the measured."}, "notes": ["Local fields, which are strong in a molecule or a molecular ion, would lower the index most along its bonds, and can halve the birefringence.", "Coordinates of k are in the reciprocal axes of the conventional cell.", "The remaining notes are on the crystal's structure and ground state.", "The gap in r²SCAN is typically 20 to 30% too narrow, by our tests."], "values": {"refractive_index_at_long_wavelengths": 1.82, "electronic_permittivity": 3.3, "refractive_index_at_589_nm": 1.85, "refractive_index_at_589_nm_by_polarisation": {"across c": 1.88, "along c": 1.77}, "birefringence_at_long_wavelengths": 0.106, "birefringence_at_589_nm": 0.114, "abbe_number": 38, "onset_of_direct_absorption_at_1_per_μm_eV": 5.34, "onset_above_band_gap_eV": 0.07, "onset_of_direct_absorption_at_10_per_μm_eV": 6.16, "direct_absorption_at_589_nm_per_μm": 0, "efficiency_of_an_ideal_solar_cell_0.5_μm_thick_by_direct_absorption_percent": 0.0}, "structure": {"cell": {"a": 8.615, "c": 40.821}, "sites": [["Ca", "18e", 0.4118, 0, 0.25], ["In", "6a", 0, 0, 0.25], ["In", "6b", 0, 0, 0], ["Se", "36f", 0.016, 0.3031, 0.8019], ["O", "36f", 0.0664, 0.2351, 0.3931], ["O", "36f", 0.0747, 0.2233, 0.0324], ["O", "36f", 0.1018, 0.2302, 0.2175]], "relaxed_in": "r²SCAN", "starting_structure": "a guess, made by putting other elements into another crystal's structure, and relaxing or resizing it with learned potentials"}, "ground_state": {"method": "r²SCAN", "program": "dft", "energy_above_hull_meV_per_atom": 0, "magnetic_order": "none"}, "notes_on_the_results": {"notes": ["Every transition is moved up by 0.97 eV, which makes the least direct gap 5.32 eV, as in HSE06. The band gap in HSE06 is 5.27 eV, and without phonons nothing is absorbed between the two.", "The transition across r²SCAN's least direct gap, at a point near k = (0, 0, 0.56), is weak: its Kane energy 2|p|²/m is 0.42 eV, as a mean over polarisations (0.56 across c and 0.16 along c). Several states lie at each end, and the Kane energy is summed over those at one end. The first transition at that point whose mean Kane energy is 1 eV or more lies 0.96 eV higher.", "The polarisations' onsets lie close together: their spread, from where one reaches 1 per μm to where all do, is 0.01 eV.", "Up to 12 eV, the mean ε₂, smoothed by 0.1 eV, has peaks of 4.0 at 7.3 eV and 3.5 at 10.9 eV.", "The onsets share the error of HSE06's gap. In our tests on crystals other than halides to which it gave 4 to 6 eV, HSE06 missed 14 measured band gaps by 0.4 eV on average, nearly always too narrow, and 28 edges of absorption by as much, either way."]}, "run_times": {"this_property": ["HSE06 single point with band energies (58 atoms, 2×2×2 k-mesh, bands at 2 k-points): 61 s on 32 vCPUs (Intel Xeon).", "r²SCAN single point with independent-particle optics (58 atoms, 25 k-points, 472 bands, k·p interpolation between the k-points): 48 s on 16 vCPUs (AMD EPYC).", "r²SCAN single point with independent-particle optics (58 atoms, 25 k-points, 1 k-point for the optics, 132 empty bands): 36 s on 16 vCPUs (Intel Xeon).", "Together these used 55 vCPU-minutes."]}}